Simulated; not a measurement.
{"what": "The passage of one Ir atom through monolayer 1H-WSe₂ with a vacancy of one W and all its six Se neighbours.", "series": ["Metals through monolayer 1H-WSe₂ with a vacancy of one W and all its six Se neighbours (the metal changes)", "Ir through openings in monolayer 1H-WSe₂ (the opening changes)"], "method": "Plane-wave PAW DFT in our DFT code, with a smooth cutoff about 570 eV, Gaussian smearing of 0.01 eV, a dipole correction and a search for lower electronic states at each minimum and top. Structures, and every value that names no other method, are from r²SCAN+rVV10 on Γ alone, at its own lattice constant. The values of HSE06+rVV10, rev-vdW-DF2, RPBE are single points at those structures, and not their own minima or saddles. HSE06's rVV10 has our DFT code's own fitted damping. RPBE has no dispersion. VASP 6.6.1 repeated r²SCAN+rVV10's single points with its own PAW datasets, at 600 eV. Each value under energies includes the change that r²SCAN+rVV10 gave on a Γ-centred 3×3 k-mesh. The periodic cell is neutral, with one guest, and the sheet free-standing, with no substrate, metal film or field. Energies are static, with no zero-point or thermal terms, and with collinear spin and no spin–orbit coupling.", "search": "The learned potential PET-MAD-S 1.6 proposed the structures: it dropped the atom on up to ten spots of each face (or of one, where they're alike) and put it at 16 random places in the sheet, all within 3.9 Å of the defect's middle. The minima and tops given here were then relaxed in r²SCAN+rVV10, with every atom free and the cell fixed, the tops by a climbing elastic band. The atom was also dropped into the widest channel in r²SCAN+rVV10 itself. The path is the lowest over all those hops, which may be joined through copies by symmetry. Hops that looked far lower than the highest weren't climbed. No path was tried on which the atom stays behind in place of one of the sheet's, so a lower route may exist.", "lab_check": "The barriers are unchecked, as we found no measured one for a metal's passage through a known opening. Against related measurements, mostly on supported sheets or bulk crystals, r²SCAN+rVV10 missed two of our marks. Taking a top under the free atom's energy plus 0.3 eV as passable, it gave 4 of 5 reported outcomes (3 of them inferred with DFT's help), but not the only one that was blocked, Au at bilayer silica. For K on graphene it gave a binding 46% (0.46 eV) stronger, and a height just over 7% lower, than those on graphite, against marks of 25% and 7%. It met our marks on 6 bond lengths in graphene's holes (1.2% off on average; 4 are EXAFS fits of N-doped carbon powders) and on adatoms' sites and magnetism (5 of 6 right, but not Co's site).", "known_errors": "The search can miss a lower path or minimum. A second one, with other random starts and twice the effort, moved 5 of 58 random cases' barriers by over 0.1 eV: one down by 0.4 eV (53%), and four up by 8 to 14%. Another learned potential led DFT to a barrier over 0.1 eV lower in 2 of 27 (by 4 to 5%), and to such a deeper minimum in 1 of 28 (by 7% of its binding). Cells about twice as large moved 10 barriers by 0.05 eV on average (1.5% of their mean, but 45% of the smallest), and their binding energies by up to 7%, though the cases that depend most on the k-mesh weren't among them. In 4 cases VASP, on the same structures, differed by up to 0.02 eV in the barrier (at most 8%) and up to 0.13 eV in the binding energy (29% of that one).", "definitions": "A minimum counts if the guest has pulled none of the sheet's atoms from its place and lies within 4.7 Å of the defect's axis, or else only where no other was found. A landing is the lowest such one that an atom dropped from that side relaxed into, which can lie within the sheet, or at which the proposed paths stopped at over 2.2 Å from the middle on that side, if the way from there has the same top. A barrier is the path's top over that landing, so it leaves out the energy to get away again afterwards. The binding energy is the free atom's and the empty sheet's, less that of the deepest minimum that counts, which needn't lie on the path. A height is over the sheet's middle plane, as that lies about the atom. The solid metal is fcc Ir.", "empty_sheet": {"cell": "W26Se48", "unstrained_lattice_constant_A": 3.299, "faces_are_alike": true, "widest_straight_channel_radius_to_the_nuclei_A": 3.27, "cell_moment_muB": {"r²SCAN+rVV10": 0.0, "HSE06+rVV10": 0.0, "rev-vdW-DF2": 0.0, "RPBE": 0.0, "r²SCAN+rVV10 in VASP": 0.0}, "highest_filled_and_lowest_empty_level_from_the_upper_vacuum_eV": {"r²SCAN+rVV10": [-5.24, -4.92], "HSE06+rVV10": [-5.53, -4.79]}, "about": "This is the lowest form that was found from starts near the plain cut. One whose atoms have hopped to other sites could be lower.", "largest_move_as_the_opening_relaxed_A": 0.46}, "free_atom_moment_muB": {"r²SCAN+rVV10": 3.0, "HSE06+rVV10": 3.0, "rev-vdW-DF2": 3.0, "RPBE": 3.0, "r²SCAN+rVV10 in VASP": 3.0}, "outcome": "From above the atom relaxes as far as it does from below, so no barrier was found on the way in. What holds it back is the depth of its minimum. In r²SCAN+rVV10 the opening holds the atom 5.7 eV more tightly than the perfect sheet does, so getting away costs more than passing.", "energies": {"barrier_from_above_eV": {"r²SCAN+rVV10": 0.0}, "binding_energy_eV": {"r²SCAN+rVV10": 8.28, "HSE06+rVV10": 8.07, "rev-vdW-DF2": 8.38, "RPBE": 7.34, "r²SCAN+rVV10 in VASP": 8.24}, "deepest_minimum_over_the_solid_metal_eV": {"r²SCAN+rVV10": -0.69}, "deepest_minimum_over_an_adatom_on_the_perfect_sheet_eV": {"r²SCAN+rVV10": -5.72, "HSE06+rVV10": -5.57, "rev-vdW-DF2": -5.55, "RPBE": -5.49, "r²SCAN+rVV10 in VASP": -5.73}}, "agreement": {"binding_energy": "The 4 functionals span 1.04 eV (13% of r²SCAN+rVV10's value), and agree on the sign."}, "landing_from_above": {"height_A": 0.0, "nearest_neighbours_A": {"W": [2.39, 2.4]}, "guest_hirshfeld_moment_muB": 0.12, "guest_bader_charge_e": -0.78, "largest_move_of_a_sheet_atom_A": 0.4, "cell_moment_muB": {"r²SCAN+rVV10": 3.0, "HSE06+rVV10": 3.0, "rev-vdW-DF2": 3.0, "RPBE": 3.0, "r²SCAN+rVV10 in VASP": 3.0}, "highest_filled_and_lowest_empty_level_from_the_upper_vacuum_eV": {"r²SCAN+rVV10": [-5.29, -5.0], "HSE06+rVV10": [-5.54, -4.85]}}, "structures": {"about": "Cartesian positions in Å, from r²SCAN+rVV10, of the guest and of 24 of the sheet's atoms about its way.", "cell": [[14.846, 8.572, 0.0], [-14.846, 8.572, 0.0], [0.0, 0.0, 17.0]], "empty": ["W 3.24 -0.38 0.00", "Se 4.90 -1.01 1.70", "Se 4.90 -1.01 -1.70", "Se -2.94 1.70 1.58", "Se -2.94 1.70 -1.58", "W -1.34 2.98 0.00", "Se -1.60 4.74 1.70", "Se -1.60 4.74 -1.70", "W 1.35 2.98 0.00", "Se 2.91 1.67 1.58", "Se 2.91 1.67 -1.58", "W 0.00 -5.51 0.00", "W -1.91 -2.66 0.00", "Se 0.01 -3.35 1.58", "Se 0.01 -3.35 -1.58", "W 1.95 -2.62 0.00", "Se 3.32 -3.74 1.70", "Se 3.32 -3.74 -1.70", "W -4.96 -2.87 0.00", "Se -3.31 -3.75 1.71", "Se -3.31 -3.75 -1.71", "Se -4.90 -0.99 1.70", "Se -4.90 -0.99 -1.70", "W -3.25 -0.33 0.00"], "landing_from_above": ["Ir -0.72 -0.43 0.00", "W 3.13 -0.30 0.00", "Se 4.84 -0.96 1.67", "Se 4.84 -0.96 -1.67", "Se -3.10 1.88 1.66", "Se -3.10 1.88 -1.66", "W -1.41 2.85 0.00", "Se -1.62 4.69 1.67", "Se -1.62 4.69 -1.67", "W 1.31 2.86 0.00", "Se 2.93 1.69 1.60", "Se 2.93 1.69 -1.60", "W 0.01 -5.64 0.00", "W -1.51 -2.69 0.00", "Se 0.08 -3.63 1.66", "Se 0.07 -3.62 -1.66", "W 1.76 -2.64 0.00", "Se 3.25 -3.75 1.67", "Se 3.25 -3.75 -1.67", "W -4.86 -2.81 0.00", "Se -3.18 -3.70 1.65", "Se -3.18 -3.70 -1.65", "Se -4.79 -0.90 1.65", "Se -4.79 -0.90 -1.65", "W -3.07 0.03 0.00"]}, "run_times": ["relaxation with r²SCAN+rVV10 in our DFT code (3 atoms): 8 s on 8 vCPUs (AMD EPYC).", "starting structures, relaxed by the learned potential PET-MAD-S 1.6 (74 atoms): 56 s on 4 vCPUs (AMD EPYC).", "r²SCAN+rVV10 relaxations in our DFT code, with searches for lower electronic states, 22 runs (74 to 75 atoms): 590 to 3,083 s each on 16 vCPUs (AMD EPYC).", "a search for resting places and paths, by the learned potential PET-MAD-S 1.6 (75 atoms): 213 s on 8 vCPUs (AMD EPYC).", "single points in our DFT code, with searches for lower electronic states, by r²SCAN+rVV10, rev-vdW-DF2, RPBE, 3 runs (1 to 75 atoms): 139 to 1,937 s each on 16 vCPUs (AMD EPYC).", "HSE06+rVV10 single point in our DFT code, started from r²SCAN+rVV10's, with searches for lower electronic states, 3 runs (1 to 75 atoms): 32 to 152 s each on one H200.", "r²SCAN+rVV10 relaxation of the solid metal in our DFT code (1 atoms): 9 s on 8 vCPUs (AMD EPYC)."]}